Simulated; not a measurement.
{"formula": "KLi2LaCl6", "space_group": "R3", "property": "orbital make-up of the electronic states", "method": {"name": "r²SCAN+rVV10, with Löwdin's projections of the states", "program": "our DFT code", "known_error": "In our tests on 61 crystals, our DFT code and VASP agreed within 0.05 eV on a centre and 1 point on a share nine times in ten, but another choice of orbitals often changes a share by 10 to 60% of itself, and typically moves a centre by 0.1 eV, or by 0.3 for an early metal's d and 0.7 for a metal's p."}, "notes": ["Our DFT code projects the states on free atoms' orbitals, made orthogonal by Löwdin's method, and our own script averages over energy, so counts and shares are approximate.", "A shell's centre is the mean energy of the middle 80% of its filled states, over all its element's atoms, and its marks are the means around their 10% and 90% points. Its count includes its share of the bonds, so a formally empty shell has one too.", "Energies are from the valence-band top, and states are counted down to −12 eV, or −17 for K 3p, La 5d and Cl 3p. A shell may have gaps between its marks, so its centre is a mean and needn't be a level. Weight in a distant band can pull a mark far out, and the centre too.", "The shares of the highest filled and the lowest empty state are means over any states that are degenerate with them. Those within 0.3 eV can differ, since a flatter band nearby can outweigh that state.", "The rest of the states lies in shells that aren't named, such as most elements' outer s, or in no orbital, as between the atoms. Most metals' empty p shells aren't projected on, so their neighbours' counts and shares take in part of that weight.", "The d shell of La is wide enough to take in part of the neighbours' states, so its weight in the filled states can be too high.", "The f shell of La is empty in the free atom, so its count is mixed in from other states, and its weight in the filled states depends much on the projection.", "r²SCAN puts the empty f levels of La too low, so their share of the lowest empty states can be too high.", "The remaining notes are on the crystal's structure and ground state.", "The gap of a halide in r²SCAN+rVV10 is typically 25 to 35% too narrow, by our tests."], "structure": {"cell": {"a": 6.893, "c": 17.548}, "sites": [["K", "3a", 0, 0, 0], ["Li", "3a", 0, 0, 0.227], ["Li", "3a", 0, 0, 0.7313], ["La", "3a", 0, 0, 0.5228], ["Cl", "9b", -0.0006, 0.3863, 0.4727], ["Cl", "9b", 0.0988, 0.7572, 0.3029]], "relaxed_in": "r²SCAN+rVV10", "starting_structure": "a calculated one from the Alexandria database"}, "values": {"filled_shells": {"K 3p": {"electrons_per_atom": 6.0, "centre_eV": -10.9, "lower_mark_eV": -10.9, "upper_mark_eV": -10.9}, "La 5d": {"electrons_per_atom": 1.5, "centre_eV": null, "lower_mark_eV": null, "upper_mark_eV": -0.8}, "La 4f": {"electrons_per_atom": 0.2, "centre_eV": -0.85, "lower_mark_eV": -1.9, "upper_mark_eV": -0.2}, "Cl 3p": {"electrons_per_atom": 5.6, "centre_eV": -1.09, "lower_mark_eV": -2.2, "upper_mark_eV": -0.2}}, "shares_within_0.3_eV_of_the_valence_band_top_percent": {"Cl 3p": 98, "La 4f": 1, "the rest": 1}, "shares_within_0.3_eV_of_the_conduction_band_bottom_percent": {"La 4f": 97, "Cl 3p": 1, "La 5d": 1, "the rest": 1}, "shares_of_the_highest_filled_state_percent": {"Cl 3p": 98, "La 4f": 1, "the rest": 1}, "shares_of_the_lowest_empty_state_percent": {"La 4f": 99, "La 5d": 1, "the rest": 1}}, "ground_state": {"method": "r²SCAN+rVV10", "program": "our DFT code", "energy_above_hull_meV_per_atom": 73, "magnetic_order": "none"}, "notes_on_the_results": {"notes": ["Part of La 5d lies far down, among the s bands, which pull its lower mark down to −13.2 eV, and can pull its centre too, which comes out at −3.21 eV, so neither is given as a value.", "The highest energy at which K 3p holds most of the states is −10.86 eV, and the next band begins 8.05 eV above that."]}, "run_times": {"this_property": ["Our DFT code, r²SCAN+rVV10 single point with density of states (10 atoms, 5×5×5 k-mesh, 10×10×10 k-mesh for the density of states): 15 s on 16 vCPUs (AMD EPYC)."]}}